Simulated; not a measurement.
{"formula": "ZnCO3", "space_group": "Pnma", "property": "orbital make-up of the electronic states", "method": {"name": "r²SCAN, with Löwdin's projections of the states", "program": "our DFT code", "known_error": "In our tests on 61 crystals, our DFT code and VASP agreed within 0.05 eV on a centre and 1 point on a share nine times in ten, but another choice of orbitals often changes a share by 10 to 60% of itself, and typically moves a centre by 0.1 eV, or by 0.3 for an early metal's d and 0.7 for a metal's p."}, "notes": ["Our DFT code projects the states on free atoms' orbitals, made orthogonal by Löwdin's method, and our own script averages over energy, so counts and shares are approximate.", "A shell's centre is the mean energy of the middle 80% of its filled states, over all its element's atoms, and its marks are the means around their 10% and 90% points. Its count includes its share of the bonds, so a formally empty shell has one too.", "What a shell has below the lowest energy that is counted, as in the 2s bands of N, O and F, is left out, so its count can be short.", "In our tests against measurement (in arXiv:1505.05245 and arXiv:2007.11150), r²SCAN put the d states of Zn and Cd 1.6 to 3.2 eV too high.", "Energies are from the valence-band top, and states are counted down to −12 eV, or −17 for Zn 3d. A shell may have gaps between its marks, so its centre is a mean and needn't be a level. Weight in a distant band can pull a mark far out, and the centre too.", "The shares of the highest filled and the lowest empty state are means over any states that are degenerate with them. Those within 0.3 eV can differ, since a flatter band nearby can outweigh that state.", "The remaining notes are on the crystal's structure and ground state.", "The gap in r²SCAN is typically 20 to 30% too narrow, by our tests."], "caution": "Some of these results are doubtful; see the notes after them.", "structure": {"cell": {"a": 5.877, "b": 7.531, "c": 4.361}, "sites": [["Zn", "4a", 0, 0, 0], ["C", "4c", 0.1334, 0.25, 0.4988], ["O", "4c", 0.0482, 0.25, 0.2294], ["O", "8d", 0.1818, 0.1021, 0.6326]], "relaxed_in": "r²SCAN", "starting_structure": "a calculated one from the Alexandria database"}, "values": {"filled_shells": {"Zn 3d": {"electrons_per_atom": 10.0, "centre_eV": -4.39, "lower_mark_eV": -5.7, "upper_mark_eV": -2.7}, "C 2p": {"electrons_per_atom": 1.4, "centre_eV": -6.58, "lower_mark_eV": -7.8, "upper_mark_eV": -3.7}, "O 2p": {"electrons_per_atom": 4.9, "centre_eV": -3.74, "lower_mark_eV": -8.0, "upper_mark_eV": -0.6}}, "shares_within_0.3_eV_of_the_valence_band_top_percent": {"O 2p": 93, "Zn 3d": 6, "the rest": 1}, "shares_within_0.3_eV_of_the_conduction_band_bottom_percent": {"C 2p": 39, "O 2p": 20, "the rest": 41}, "shares_of_the_highest_filled_state_percent": {"O 2p": 89, "Zn 3d": 10, "the rest": 1}, "shares_of_the_lowest_empty_state_percent": {"C 2p": 46, "O 2p": 24, "the rest": 31}}, "ground_state": {"method": "r²SCAN", "program": "our DFT code", "energy_above_hull_meV_per_atom": 49, "magnetic_order": "none"}, "notes_on_the_results": {"notes": ["The rest of the states lies in shells that aren't named, such as most elements' outer s, or in no orbital, as between the atoms. At the conduction-band bottom it is so large that the named shells are a poor description. Most metals' empty p shells aren't projected on, so their neighbours' counts and shares take in part of that weight.", "The remaining notes are on the crystal's structure and ground state.", "The crystal lies 49 meV per atom above another structure of this formula, a measured one (COD 9000099) in space group R-3c."]}, "run_times": {"this_property": ["Our DFT code, r²SCAN single point with density of states (20 atoms, 120 k-points, 1,040-point k-mesh for the density of states): 24 s on 16 vCPUs (AMD EPYC)."]}}